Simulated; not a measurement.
{"formula": "NiCl2", "space_group": "R-3m", "property": "relaxed structure and ground state", "method": {"name": "optB88-vdW", "program": "VASP 6.6.1", "in_general": "The crystal is relaxed with density functional theory in VASP, a plane-wave PAW code, using optB88-vdW, a nonlocal van der Waals functional, with spin. DFT starts from a learned potential's guess (PET-MAD or PET-OMat) where that lies near the starting structure, and from the starting structure too where the guess goes far. A few collinear magnetic orders are tried wherever a moment survives, and the relaxation keeps the starting symmetry unless such an order lowers it. All this is at 0 K, for perfectly ordered crystals, without zero-point energy, spin–orbit coupling or a Hubbard U. VASP gives the energies, forces and stresses, and our own optimiser moves the atoms and the cell, with the stress corrected for the finite cutoff.", "caveats": ["This functional's exchange is a GGA's, which makes a magnetic insulator's gap far too narrow, or closes it. In our test rev-vdW-DF2 gave NiCl₂ 1.0 eV, where HSE06 gave 4.2."]}, "notes": ["This functional's exchange is a GGA's, which makes a magnetic insulator's gap far too narrow, or closes it. In our test rev-vdW-DF2 gave NiCl₂ 1.0 eV, where HSE06 gave 4.2."], "structure": {"cell": {"a": 3.477, "c": 16.999}, "sites": [["Ni", "3a", 0, 0, 0], ["Cl", "6c", 0, 0, 0.2557]], "relaxed_in": "optB88-vdW", "starting_structure": "a measured one from the Crystallography Open Database", "before_relaxation": {"space_group": "R-3m", "cell": {"a": 3.483, "c": 17.4}, "sites": [["Ni", "3a", 0, 0, 0], ["Cl", "6c", 0, 0, 0.2551]]}}, "values": {"volume_Å3_per_atom": 19.78, "density_g_per_cm3": 3.63, "formation_energy_eV_per_atom": -0.859, "band_gap_eV": 1.16, "least_direct_gap_eV": 1.33, "magnetic_order": "antiferromagnetic", "net_spin_moment_μB_per_formula_unit": 0.0, "largest_atomic_spin_moment_μB": 1.46}, "measured": ["Measured at an unlisted temperature: a = 3.483 Å and c = 17.400 Å (Ferrari et al., Acta Crystallographica 16, 846, 1963; COD 2310380). The relaxed volume is 2.6% smaller. In the measured cell, the relaxed fractional coordinates put every atom within 0.01 Å of its measured place."], "notes_on_the_results": {"notes": ["Relaxed NiCl₂: space group R-3m, 3 atoms in the primitive cell, 19.78 Å³ per atom, 3.63 g/cm³", "Neighbours: Ni has 6 Cl at 2.40 Å [NiCl₆ octahedron]. Cl has 3 Ni at 2.40 Å. The shortest Ni–Ni distance is 3.48 Å.", "The strongest bonds, judged by their lengths, form layers, and the shortest contact between those is Cl–Cl at 3.63 Å.", "DFT ends in this structure both from the starting structure and from a learned potential's guess.", "Formation energy: −0.859 eV per atom, from ferromagnetic fcc Ni (space group Fm-3m) and Cl₂ molecules.", "Magnetism: antiferromagnetic, with no net moment. Spins are parallel out to 3.48 Å, and opposed in half of the Ni–Ni pairs at 6.02 Å and in half at 6.95 Å. The spins form alternating (001) layers, 5.7 Å apart. The moments within atomic spheres, whose radii are about 0.4 of each atom's shortest bond and so grow with it, are Ni ±1.46, Cl ±0.21 μB.", "This is the lowest state found from eight collinear starts. On the structure relaxed from parallel spins, rougher runs with fewer k-points give the states these energies in meV per Ni, by the share of Ni–Ni pairs that are opposed: this order (none at 3.48 Å, none at 6.02 Å and all at 6.05 Å), −5.3; parallel, 0; 1/3 at 3.48 Å, 2/3 at 6.02 Å and 1/6 at 6.05 Å, +3.0; 2/3 at 3.48 Å, 1/3 at 6.02 Å and 1/3 at 6.05 Å, +16.5. With each relaxed and with the full k-points, this state lies 6.0 meV per Ni below parallel spins. The list leaves out further states, from +18.4 up.", "Band gap (optB88-vdW): 1.16 eV, indirect. The least direct gap is 1.33 eV. That is in the zone of the magnetic cell, which is twice as large as the crystal's primitive cell and folds its bands."]}, "run_times": {"this_calculation": ["VASP, optB88-vdW single point, 15 runs (light settings): from 10 s (3 atoms, 75 k-points) to 2.2 min (12 atoms, 64 k-points, spin-polarised) on 16 vCPUs, summing to 11 min.", "The learned potential PET-OMat, finite-difference Hessian to precondition DFT's relaxation, 6 runs: from 9 s to 13 s (both of those: 3 atoms) on 4 vCPUs (AMD EPYC), summing to 70 s.", "VASP, optB88-vdW relaxation, 6 runs (spin-polarised): from 77 s (3 atoms, 49 k-points, 4 steps) to 3.2 min (3 atoms, 432 k-points, 5 steps) on 16 vCPUs, summing to 14 min.", "VASP, optB88-vdW single point with band energies (6 atoms, 196 k-points, bands at 107 k-points, spin-polarised): 2.1 min on 16 vCPUs (AMD EPYC).", "Together these used 7.3 vCPU-hours."]}}